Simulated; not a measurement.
{"formula": "Sm5Ga3", "space_group": "P4/ncc", "property": "plasma frequency and Fermi velocity", "method": {"name": "r²SCAN", "program": "Our DFT code and BoltzTraP2 26.3.1", "known_error": "In our tests on 28 metals, its plasma frequencies missed the measured ones by 13% in the median and were mostly too high, most of all in the magnets Fe and FeSn, at 1.7 and 2.6 times the measured."}, "notes": ["BoltzTraP2 interpolated the bands from 3240 irreducible k-points. The sums over the Fermi surface are at 300 K, without spin–orbit coupling. The plasma frequency is Drude's, unscreened. All electrons are taken to have one mean free path λ, which isn't calculated. Correlations that make electrons heavier are left out.", "These are the figures of the magnetic order that is given, and can change much with that order.", "The remaining notes are on the crystal's structure and ground state.", "Sm is calculated as trivalent, with its 4f electrons held in the core, so their moment and levels are left out. Its PAW file is pslibrary's, regenerated with an added f projector that was set by agreement with VASP."], "caution": "The crystal's structure or ground state is in some doubt; see the notes after the results.", "values": {"plasma_frequency_eV": 1.58, "rms_fermi_velocity_1e5_m_per_s": 1.93, "resistivity_times_mean_free_path_1e-16_ohm_m2": 40.9, "lowest_plasma_frequency_eV": 1.54, "highest_plasma_frequency_eV": 1.6, "resistivity_times_mean_free_path_along_best_axis_1e-16_ohm_m2": 38.3, "resistivity_times_mean_free_path_along_worst_axis_1e-16_ohm_m2": 47.2, "spin_polarisation_of_current_percent": -1}, "structure": {"origin_choice": 2, "cell": {"a": 7.769, "c": 14.394}, "sites": [["Sm", "4c", 0.25, 0.25, 0.2208], ["Sm", "16g", 0.0649, 0.5922, 0.1037], ["Ga", "4c", 0.25, 0.25, 0.0059], ["Ga", "8f", 0.1305, 0.8695, 0.25]], "relaxed_in": "r²SCAN", "starting_structure": "a measured one from the Crystallography Open Database"}, "ground_state": {"method": "r²SCAN", "program": "our DFT code", "energy_above_hull_meV_per_atom": 1, "magnetic_order_without_4f_moments": "ferromagnetic", "kind_of_order_is_decided_in_this_method": false}, "notes_on_the_results": {"notes": ["The plasma frequency is 1.60 eV in the ab plane and 1.54 along c, with a root mean square of 1.58.", "The resistivity times λ is 38.3 × 10⁻¹⁶ Ω m² in the ab plane and 47.2 along c, with a harmonic mean of 40.9.", "The mean plasma frequency is 1.11 eV for the majority spin and 1.12 eV for the minority spin, which add in squares. In these sums the two spins have 0.33 and 0.37 states per eV and atom, with root-mean-square velocities of 1.97 and 1.89 × 10⁵ m/s. With one relaxation time, the current's spin polarisation is 1%, in favour of the minority spin.", "The remaining notes are on the crystal's structure and ground state.", "The magnetic order is undecided, since a rougher run with opposed spins, which are slight within the atomic spheres, ended near or below parallel spins and wasn't followed up. DFT often gives a metal weak moments, outside its 4f shells, that the real one lacks, so this one's may not be real. In the real crystal, ordered 4f spins can induce such weak moments, and set their order."]}, "run_times": {"this_property": ["Our DFT code, r²SCAN single point with band energies, 23 runs (32 atoms, 100 k-points, spin-polarised): from 84 s (bands at 18 k-points) to 6.1 min (bands at 320 k-points) on 16 vCPUs (AMD EPYC), summing to 94 min.", "BoltzTraP2, band interpolation and Boltzmann transport, 6 runs (32 atoms): from 3 s (41 bands, 40 irreducible k-points) to 28 s (42 bands, 1,183 irreducible k-points) on 4 vCPUs (Intel Xeon), summing to 54 s.", "BoltzTraP2, band interpolation and Boltzmann transport (32 atoms, 42 bands, 3,240 irreducible k-points): 1.9 min on 32 vCPUs (AMD EPYC).", "Together these used 26 vCPU-hours."]}}